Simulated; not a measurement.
{"formula": "V6WRh", "space_group": "Cmmm", "property": "relaxed structure and formation energy", "method": {"name": "r²SCAN", "program": "dft", "known_error": "On alloys and other crystals with few anions or none in our tests, it missed measured formation enthalpies by 0.05 eV per atom and volumes by 1.5% on average. Its competing phases and elements may have used any of our builds. Put on one zero, their energies agreed within 0.13 meV per atom in nine of ten, but about one magnetic run in fifty ended in another state."}, "notes": ["A learned potential took the relaxation's first steps, and DFT finished it. No distortion of lower symmetry was looked for, except any that an order of spins or orbitals brings, so the crystal may be unstable against one.", "The values with spin–orbit coupling rest on a further run, with no atom moved. All the others leave it out.", "The hull is built from a list of measured and predicted phases of these elements, in the same method. Most of those were relaxed by a learned potential and then loosely by DFT, which in a few left the potential's cell as it was.", "In our tests the cohesive energies of 22 transition metals missed by 0.4 eV per atom on average, and a compound carries its elements' errors in proportion.", "The states at the Fermi level are averaged over about 0.1 eV.", "A label such as V1 counts that element's sites, in the structure's order.", "The formation energy is relative to bcc V, bcc W and fcc Rh.", "Our list of phases has no other structure of this formula, so none was compared."], "structure": {"cell": {"a": 6.008, "b": 8.528, "c": 4.226}, "sites": [["V", "4e", 0.25, 0.25, 0], ["V", "4h", 0.2462, 0, 0.5], ["V", "4j", 0, 0.249, 0.5], ["W", "2a", 0, 0, 0], ["Rh", "2b", 0.5, 0, 0]], "relaxed_in": "r²SCAN", "before_relaxation": {"source": "a calculated one from the Alexandria database", "space_group": "Cmmm", "cell": {"a": 6.035, "b": 8.598, "c": 4.249}, "sites": [["V", "4e", 0.25, 0.25, 0], ["V", "4h", 0.2456, 0, 0.5], ["V", "4j", 0, 0.2492, 0.5], ["W", "2a", 0, 0, 0], ["Rh", "2b", 0.5, 0, 0]]}}, "values": {"formation_energy_eV_per_atom": -0.202, "energy_above_hull_meV_per_atom": 18, "cohesive_energy_eV_per_atom": 5.38, "band_gap_eV": 0.0, "states_at_fermi_level_per_eV_per_atom": 0.79, "unenhanced_sommerfeld_coefficient_mJ_per_K2_per_mol_of_atoms": 1.87, "density_g_per_cm3": 9.09, "volume_Å3_per_atom": 13.53, "magnetic_order": "none", "formation_energy_with_spin_orbit_eV_per_atom": -0.198, "band_gap_with_spin_orbit_eV": 0.0, "states_at_fermi_level_with_spin_orbit_per_eV_per_atom": 0.79, "dimensions_of_bonding": 3, "is_polar": false, "nearest_neighbours_Å": {"V–W": 2.58, "V–V": 2.59, "V–Rh": 2.61}, "neighbours": {"V1": "10 V (4 at 2.59 and 6 at 3.00 Å), 2 W at 2.61 Å and 2 Rh at 2.61 Å", "V2": "2 W at 2.58 Å, 10 V (4 at 2.59 to 2.63 and 6 at 2.96 to 3.05 Å) and 2 Rh at 2.61 Å", "V3": "10 V (6 at 2.59, 2 at 2.63 and 2 at 3.00 Å), 2 W at 3.00 Å and 2 Rh at 3.01 Å", "W": "12 V (4 at 2.58, 4 at 2.61 and 4 at 3.00 Å) and 2 Rh at 3.00 Å", "Rh": "12 V (8 at 2.61 and 4 at 3.01 Å) and 2 W at 3.00 Å"}, "lowest_mixture_of_other_formulas": [{"formula": "V7Rh", "space_group": "I4/mmm", "share_of_atoms": 0.625, "formation_energy_eV_per_atom": -0.214, "structure_is_from": "Alexandria"}, {"formula": "V3Rh", "space_group": "Pm-3n", "share_of_atoms": 0.188, "formation_energy_eV_per_atom": -0.365, "structure_is_from": "the Materials Project"}, {"formula": "VW2", "space_group": "I4/mmm", "share_of_atoms": 0.188, "formation_energy_eV_per_atom": -0.096, "structure_is_from": "OQMD"}], "energy_above_that_mixture_meV_per_atom": 18}, "notes_on_the_results": {"notes": ["No lower state came from starting with parallel or opposed spins."]}, "run_times": {"relaxation_and_ground_state": ["The learned potential PET-OMat, first guess at the structure, which DFT may not use (8 atoms): 10 s on 4 vCPUs (AMD EPYC).", "r²SCAN single point, 13 runs (8 atoms): from 8 s (288 k-points, light settings) to 31 s (288 k-points, spin-polarised, light settings) on 4 vCPUs (AMD EPYC), summing to 3.4 min.", "r²SCAN single point, 5 runs (16 atoms, spin-polarised, light settings): from 9 s to 23 s (both of those: 144 k-points) on 16 vCPUs (AMD EPYC), summing to 68 s.", "r²SCAN relaxation, 2 runs (8 atoms): 10 s (360 k-points, 7 steps) and 13 s (768 k-points, 5 steps) on 16 vCPUs (AMD EPYC).", "r²SCAN single point with band energies (8 atoms, 420 k-points, bands at 346 k-points): 11 s on 16 vCPUs (AMD EPYC).", "r²SCAN single point with density of states (8 atoms, 216 k-points, 1,728-point k-mesh for the density of states): 10 s on 16 vCPUs (AMD EPYC).", "r²SCAN+SOC single point with density of states (8 atoms, 216 k-points, 1,728-point k-mesh for the density of states): 23 s on 16 vCPUs (AMD EPYC).", "Together these used 50 vCPU-minutes."]}}